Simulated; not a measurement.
{"formula": "LaGaTeO6", "space_group": "P-31c", "property": "spin–orbit splittings at the band edges", "method": {"name": "r²SCAN with spin–orbit coupling", "program": "dft", "known_error": "In our tests on 11 semiconductors with no atom heavier than tellurium, r²SCAN's split-off energies were typically 5% under the measured ones (in Carrier and Wei, arXiv:cond-mat/0403409), while its gaps are usually too narrow, and its spin splittings have had only one test against measurement (Sakano et al., arXiv:1205.3005)."}, "notes": ["The bands, and so the gap, were made self-consistent with spin–orbit coupling, with no atom moved.", "The crystal has an inversion, which with time reversal keeps every level twofold, so no band's spins are split.", "Coordinates of k are in the reciprocal axes of the conventional cell.", "The remaining notes are on the crystal's structure and ground state.", "The gap in r²SCAN is typically 20 to 30% too narrow, by our tests."], "values": {"r²SCAN_gap_without_the_coupling_eV": 4.17, "r²SCAN_gap_with_the_coupling_eV": 4.17, "valence_top_at": "near k = (0.16, 0.16, 0.3)", "conduction_bottom_at": "Γ", "valence_spin_splitting_meV": 0, "valence_spin_splitting_coefficient_α_eV_Å": 0, "conduction_spin_splitting_meV": 0, "conduction_spin_splitting_coefficient_α_eV_Å": 0}, "structure": {"cell": {"a": 5.154, "c": 10.475}, "sites": [["La", "2b", 0, 0, 0], ["Ga", "2c", "1/3", "2/3", 0.25], ["Te", "2d", "2/3", "1/3", 0.25], ["O", "12i", 0.0083, 0.3773, 0.646]], "relaxed_in": "r²SCAN", "starting_structure": "a calculated one from the Alexandria database"}, "ground_state": {"method": "r²SCAN", "program": "dft", "energy_above_hull_meV_per_atom": 0, "magnetic_order": "none"}, "notes_on_the_results": {"notes": ["Without the coupling, neither edge is a threefold level that lies clear of the other bands, so no split-off energy is given."]}, "run_times": {"this_property": ["r²SCAN+SOC single point with band energies (18 atoms, 48 k-points, with a search for the band edges over many further k-points): 17 s on 16 vCPUs (AMD EPYC)."]}}